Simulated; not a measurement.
{"formula": "CsSmSiS4", "space_group": "P2_12_12_1", "property": "point defect", "of": {"defect": "Cs vacancy"}, "method": {"name": "DD-RSH-CAM supercell at one k-point, with the atoms held where r²SCAN+rVV10 left them after a search in PBEsol, and corrected for its size", "program": "VASP 6.6.1, with our DFT code for the band gap and the permittivities, and pydefect 0.10.1 for the correction"}, "notes": ["Charges from +1 to −1 were calculated, in a supercell of 112 atoms whose images lie 13.4 Å apart. There, at one mean-value k-point, away from Γ, VASP relaxed five defect structures with PBEsol, and then, with r²SCAN+rVV10, the best at each charge that the defect held. A relaxation stops, often at its first step in the second functional, once it is predicted to gain under 4 meV more in the first or 8 meV in the second, and that gain is counted. One that runs out of steps may have up to 50 meV left. The size correction (after Kumagai and Oba) uses a static permittivity of 6.3 to 11.0 by axis.", "VASP then ran DD-RSH-CAM on two of the defect's structures and on the perfect cell, with the atoms held. Those are the states that were stable in r²SCAN or might become so, and the hybrid hasn't tested any other charge. The valence-band top is the perfect cell's highest level, moved by r²SCAN's step from its k-point to the true top, and the gap of 4.7 eV is DD-RSH-CAM's by our DFT code. The 4f electrons of Sm are held in the core, so any band edge, level or trapping that they would bring is left out. DD-RSH-CAM's share of exact exchange falls from 100% at short range to 23% at long range, which is the inverse of the crystal's electronic permittivity, and is half way between at 0.4 Å.", "The remaining notes are on the crystal's structure and ground state.", "Sm is calculated as trivalent, with its 4f electrons held in the core, so their moment and levels are left out. Its PAW file is pslibrary's, regenerated with an added f projector that was set by agreement with VASP.", "Sm's empty 4f level may really lie below the conduction band, and narrow the gap.", "The gap in r²SCAN+rVV10 is usually too narrow, unless a real 4f level lies inside it."], "values": {"host_band_gap_eV": 4.68, "stable_charges": [0, -1], "further_charges_may_be_stable": true, "transition_levels": [{"charges": "0/-1", "above_valence_band_eV": 0.87, "below_conduction_band_eV": 3.8}]}, "structure": {"cell": {"a": 6.378, "b": 6.708, "c": 17.629}, "sites": [["Cs", "4a", -0.0032, 0.0098, 0.0325], ["Sm", "4a", 0.2069, 0.5164, 0.728], ["Si", "4a", 0.2109, 0.0182, 0.3353], ["S", "4a", 0.0517, 0.5147, 0.0933], ["S", "4a", 0.0698, 0.7489, 0.8564], ["S", "4a", 0.1061, 0.246, 0.8482], ["S", "4a", 0.1181, 0.0651, 0.221]], "relaxed_in": "r²SCAN+rVV10", "starting_structure": "a measured one from the Crystallography Open Database"}, "ground_state": {"method": "r²SCAN+rVV10", "program": "our DFT code", "energy_above_hull_meV_per_atom": 0, "magnetic_order_without_4f_moments": "none"}, "notes_on_the_results": {"notes": ["As the Fermi level rises through the gap, the defect's charge goes from 0 to −1. (0/−1) lies 0.87 eV above the valence-band top and 3.80 eV below the conduction-band bottom. No positive state was found to be stable in the gap (but no starting structure put a second hole into the first one's distortion).", "Counting from the valence-band top, the study from r²SCAN+rVV10's energies, in HSE06's gap of 3.8 eV, has (0/−1) at 0.69 eV. That puts (0/−1) 3.13 eV below HSE06's conduction-band bottom. That study's energy at a charge of 0 isn't plain r²SCAN's, whose self-interaction tends to spread a carrier. The trapped hole's energy is taken from its orbital, as calculated in the same structure without that carrier.", "At a charge of −1, its 9 nearest S (at first 3.43 to 4.18 Å away) move by under 0.05 Å on average, and its nearest Si (at first 3.95 Å away) moves by under 0.05 Å on average. At a charge of 0, with one unpaired electron and 86% of the atoms' spin on two S, its 9 nearest S (at first 3.43 to 4.18 Å away) move by under 0.05 Å on average, and its nearest Si (at first 3.95 Å away) moves by under 0.05 Å on average.", "With self-interaction taken out, the study in r²SCAN traps a hole 0.69 eV from the valence-band top, at a charge of 0. Methods can differ by half an eV or more on such a carrier, even on one structure."], "on_the_method": {"known_error": "This sort of defect wasn't checked systematically, but donors' levels deeper than 0.1 eV were 0.4 eV from measured ones on average, and anion vacancies' 0.2 eV."}}, "run_times": {"this_property": ["Our DFT code, r²SCAN DFPT permittivity and Born charges with their ground state (28 atoms, 12 k-points, 72-point k-mesh for the field's response in a reduced basis): 62 s on one H100 GPU.", "Our DFT code, RPA@r²SCAN dielectric matrix at one q-point with its ground state (28 atoms, 2 k-points, 3,146 empty bands, 100 eV screening cutoff): 3.6 min on 16 vCPUs (AMD EPYC).", "Our DFT code, DD-RSH-CAM single point (28 atoms, 8 k-points): 1.9 min on 32 vCPUs (AMD EPYC).", "Our DFT code, DD-RSH-CAM's screened stand-in single point with band energies (28 atoms, 8 k-points, bands at 2 k-points): 4.8 min on 32 vCPUs (Intel Xeon).", "Our DFT code, r²SCAN single point, 2 runs (28 atoms): 24 s (12 k-points) and 89 s (60 k-points) on 4 vCPUs (Intel Xeon).", "Our DFT code, r²SCAN single point with band energies, 3 runs (28 atoms): from 26 s (12 k-points, bands at 13 k-points) to 70 s (36 k-points, bands at 4 k-points) on 4 vCPUs, summing to 2.3 min.", "Our DFT code, HSE06 single point with band energies (28 atoms, 8 k-points, bands at 2 k-points): 3.4 min on 32 vCPUs (Intel Xeon).", "Our DFT code, r²SCAN DFPT Γ-point phonons, permittivity and Born charges with their ground state (28 atoms, 12 k-points, 72-point k-mesh for the field's response in a reduced basis): 9.1 min on 16 vCPUs (AMD EPYC).", "pydefect, finite-size charge corrections, 17 runs: 2 to 9 s each on 4 vCPUs, summing to 64 s.", "Its runs, timed or not, include those on the perfect crystal, and the semilocal search for the defect's structures."]}}